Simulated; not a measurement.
{"title": "Selective deposition: the packing of a layer of SiMe₃(NMe₂) [(dimethylamino)trimethylsilane] on Si₀.₅Ge₀.₅(100)-(2×1), with one H on each dimer atom", "series": [{"series": "Selective deposition: a layer of SiMe₃(NMe₂) [(dimethylamino)trimethylsilane] on each surface", "what_changes": "the surface"}, {"series": "Selective deposition: a layer of each inhibitor on Si₀.₅Ge₀.₅(100)-(2×1), with one H on each dimer atom", "what_changes": "the inhibitor"}], "layer": "a layer of SiC₃H₉ from SiMe₃(NMe₂), held by Si–Ge bonds, in place of some of the face's H", "equation": "SiMe₃(NMe₂) + H* → SiC₃H₉* + C₂H₇N", "notation": "A star marks what is bound to the surface.", "method": {"slab": "The slab was cut from the bulk crystal, with 7 atomic layers and an H-capped back. The lowest 2 layers and their H are held. For this record DFT relaxed all but the 32 held atoms of the slab's 80 (Ge₂₈Si₂₈H₂₄), in a periodic cell of 11.07 by 11.07 Å at 90° (1.22 nm²) that is 27.5 Å high.", "dft": "Plane-wave PAW DFT, with a cutoff of 510 eV (around which the plane waves fade out), a 2×2 mesh of k-points shifted from Γ by 0.5 and 0.5 of a step, Gaussian smearing of 0.01 eV and a dipole correction. Each gas is one molecule in a box, at the same cutoff. Structures were converged on r²SCAN+rVV10's own forces, nearly always to 0.04 eV/Å, and to 0.1 unless a doubt says otherwise, by our optimiser, in which a learned potential only chooses the next point. Each energy is then a single point with a search for lower electronic states, magnetic ones included. The values in HSE06-D3(BJ), optB88-vdW, rev-vdW-DF2 and ωB97M-V are such single points on r²SCAN+rVV10's structures, and not those methods' own minima or saddles.", "form": "Its form is the product of a first reaction on the clean face: exchange of its NMe₂ with the face's Ge–H.", "search": "Molecules were added one at a time, from 333 starts in all, which the potential PET-MAD (PET-MAD-S 1.6, learned from r²SCAN without spin), with D3(BJ) added, relaxed and ranked. In that search each took the lowest site that was left, and the earlier ones kept theirs, though DFT may have preferred other sites at each coverage. The best were also annealed from 450 K with a second learned potential. At each listed coverage DFT took a few steps from the best few of each search, and relaxed the lowest. A lower packing may exist."}, "known_errors": ["This method's transition states missed our check against measurements: r²SCAN+rVV10 put 18 of 19, mostly of small molecules on silicon and metals, lower against the gas than experiments do, and was off by 0.38 eV on average (76% of their mean size, or 3.7 decades in a rate at 250 °C), and rev-vdW-DF2 by 0.30 eV (59%). A second check judged r²SCAN+rVV10's mean errors by pass marks that we fixed beforehand. Its measurements are mostly of small molecules, and its desorptions mostly of weakly bound ones, near 200 K. The 55 free-energy barriers to desorption from metals were 22% off, mostly too high, which passes, but is no better than guessing one value for all (rev-vdW-DF2 was 30% off, mostly too low, and misses). Without Au and Ag r²SCAN+rVV10's error is 32%, which would miss. The 31 on bare oxides and graphite were 18% off, which passes (rev-vdW-DF2 was 29% off, and misses). The 20 prefactors of desorption were 1.5 decades off, mostly too high, which only just passes, but is no better than guessing one value for all. The 16 free-energy barriers to a first reaction on metals were 26% off, mostly too low, which misses (rev-vdW-DF2 was 26% off, mostly too low, and misses). The 14 free-energy barriers to a layer's decomposition on metals were 51% off, mostly too high, which misses, and is no better than guessing one value for all (rev-vdW-DF2 was 50% off, and misses). The worst was four times too high, in a perfect layer that left its fragments no free site, and 3 more layers gave no value. The 10 chances that a precursor reacts at a collision were 4.2 decades off, too high in 8, which misses, and is no better than guessing one value for all (rev-vdW-DF2 was 4.0 decades off, too high in 8, and misses). About half of those references are our estimates from the dose that saturates a face, whereas the calculation is for its best site. The 12 chances that H₂ or CH₄ reacts at a collision with a metal were 1.6 decades off, too high in 12, which passes (rev-vdW-DF2 was 1.0 decades off, too high in 10, and passes). The 43 full layers' densities were 27% off, which misses. On metals the outcome was right for 42 of 43 molecules that react on heating, and 18 of 27 that leave whole, which misses. Another 5 of its slowest cases hadn't ended. No rate was checked for a precursor of Mo, Ru or Hf, on a native oxide, or for any precursor on a layer.", "Of 30 random early layers that were searched again, twice as hard and from another seed, 28 (nine on conductors) were compared in r²SCAN+rVV10, as the other two had since been given another form. The full layer's count changed in 10 (36%), by one molecule in seven and by two in three, so its density is rough. At the same coverage the mean energy of adding moved by 0.05 eV on average (4% of its mean size), either way. The first molecule's moved by over 0.1 eV in five, and by 0.69 eV (32%) at most.", "The alloy is one random arrangement, with each layer half Ge and every dimer Si–Ge, whereas Ge gathers at a real face.", "Every molecule takes one form, that of the first on the clean face, and counts only if it lies about as close to the face as that. Later reactions, such as further bonds to the face or cross-links, are left out, as are the barriers to adding each molecule. The cell holds a whole number of molecules, so the density comes in steps of 0.82 per nm². A real layer has disorder and gaps that so small a cell can't show.", "Energies are electronic ones, extrapolated to no smearing, with no zero-point, thermal or entropy terms and no spin–orbit coupling. They hold for this slab and coverage, and the slab's size wasn't varied for this case.", "These are calculated steps on ideal slabs, and no forecast of whether or where a film grows, even where the methods agree. A rule that we built on such steps called 22 of 50 published cases of selective deposition rightly (44%), where always saying “no selectivity” gets 25.", "Our H-terminated SiGe(100) is taken to keep all its H, but a dimer's loss of H₂ costs only 1.7 eV on average in r²SCAN+rVV10. So a hot face has some bare dimers, whose reactions are left out, and can outweigh those that are given."], "coverages": {"about": "An energy of adding is the equation's, for each molecule that was added since the row before, and is negative where that is favourable. Heights are those of each molecule's top atom above the clean face's four highest heavy atoms. The hidden share and the widest opening (a circle's diameter) are of the molecules' van der Waals spheres, seen from straight above. The spacing is the mean distance to the nearest molecule's foot. Charges are Bader's, for each molecule's largest fragment. All but the energies are r²SCAN+rVV10's.", "in_order": [{"molecules": 0, "per_nm2": 0.0, "dipole_e_Å": 0.01, "levels_from_the_vacuum_eV": {"highest_filled": -5.06, "lowest_empty": -3.38}}, {"molecules": 1, "per_nm2": 0.8, "energy_of_adding_eV": {"r²SCAN+rVV10": -0.08, "rev-vdW-DF2": -0.14, "optB88-vdW": -0.2, "HSE06-D3(BJ)": -0.33, "ωB97M-V": -0.09}, "bonds_to_the_face": {"Si–Ge": {"for_each_molecule": 1.0, "mean_Å": 2.41}}, "heights_Å": [4.6], "spacing_Å": 11.1, "hidden_share": 0.26, "widest_opening_Å": 8.6, "charge_e": 0.32, "dipole_e_Å": 0.25, "levels_from_the_vacuum_eV": {"highest_filled": -4.71, "lowest_empty": -3.04}}, {"molecules": 2, "per_nm2": 1.6, "bonds_to_the_face": {"Si–Ge": {"for_each_molecule": 1.0, "mean_Å": 2.4}}, "heights_Å": [4.5, 4.6], "spacing_Å": 7.8, "hidden_share": 0.51, "widest_opening_Å": 4.4, "charge_e": 0.3, "dipole_e_Å": 0.41, "levels_from_the_vacuum_eV": {"highest_filled": -4.48, "lowest_empty": -2.81}}, {"molecules": 3, "per_nm2": 2.4, "is": "the full layer", "bonds_to_the_face": {"Si–Ge": {"for_each_molecule": 1.0, "mean_Å": 2.4}}, "heights_Å": [4.3, 4.4, 4.5], "spacing_Å": 5.5, "hidden_share": 0.74, "widest_opening_Å": 3.9, "charge_e": 0.28, "dipole_e_Å": 0.52, "levels_from_the_vacuum_eV": {"highest_filled": -4.31, "lowest_empty": -2.64}}, {"molecules": 4, "per_nm2": 3.3, "is": "one more than the full layer", "bonds_to_the_face": {"Si–Ge": {"for_each_molecule": 1.0, "mean_Å": 2.42}}, "heights_Å": [4.3, 4.3, 4.3, 4.4], "spacing_Å": 5.5, "hidden_share": 0.91, "widest_opening_Å": 1.5, "charge_e": 0.22, "dipole_e_Å": 0.62, "levels_from_the_vacuum_eV": {"highest_filled": -4.16, "lowest_empty": -2.5}}]}, "full_layer": {"criterion": "By our own criterion the layer is full once further molecules would each gain over 0.5 eV less than the first, on average. That is the least limit that we use.", "molecules": 3, "per_nm2": 2.4, "count_by_each_method_among_the_listed_coverages": {"r²SCAN+rVV10": 3, "rev-vdW-DF2": 3, "optB88-vdW": 3, "HSE06-D3(BJ)": 3, "ωB97M-V": 4}}, "values": [{"quantity": "the energy of adding the first molecule", "eV": {"r²SCAN+rVV10": -0.08, "rev-vdW-DF2": -0.14, "optB88-vdW": -0.2, "HSE06-D3(BJ)": -0.33, "ωB97M-V": -0.09}, "agreement": "The slab's 5 methods with dispersion agree on the sign, and span 0.25 eV, or 312% of r²SCAN+rVV10's value."}, {"quantity": "the mean energy of adding a molecule, up to the full layer", "eV": {"r²SCAN+rVV10": 0.03, "rev-vdW-DF2": 0.01, "optB88-vdW": -0.07, "HSE06-D3(BJ)": -0.2, "ωB97M-V": -0.01}, "agreement": "The slab's 5 methods with dispersion lie on both sides of zero, and span 0.23 eV."}], "structure": {"about": "The full layer as r²SCAN+rVV10 relaxed it, in Å, without the hydrogens on carbon. The vacuum lies along +z.", "cell_in_the_plane": [[11.07, 0.0], [0.0, 11.07]], "molecules": ["Si 8.41 7.95 17.53; C 6.73 8.70 17.89; C 8.37 6.21 18.21; C 9.88 8.79 18.33", "Si 3.10 2.62 17.53; C 4.87 2.67 18.15; C 2.39 4.33 17.82; C 2.28 1.20 18.44", "Si 8.60 2.49 17.40; C 8.24 0.66 17.33; C 10.43 2.83 17.38; C 7.95 3.11 19.05"], "atoms_of_the_face_that_they_are_bonded_to": "Ge 8.80 7.79 15.17; Ge 7.76 3.34 15.29; Ge 3.25 2.18 15.19"}, "notes_on_the_results": {"doubts": ["By r²SCAN+rVV10 this form wouldn't be taken up in 100 s at 100 Pa and then stay for a second, between 100 and 300 °C, so the layer may not form."]}, "run_times": ["search for a layer's packing with the learned potential PET-MAD and D3(BJ), 5 runs (93 to 145 atoms): 2 to 318 s each on 32 vCPUs (AMD EPYC).", "r²SCAN+rVV10 relaxation, with the learned potential PET-MAD choosing the steps, 3 runs (80 to 104 atoms): 38 to 64 s each on 16 vCPUs (AMD EPYC).", "r²SCAN+rVV10 single point, with a search for lower electronic states, 7 runs (80 to 128 atoms): 89 to 262 s each on 16 vCPUs (AMD EPYC, Intel Xeon).", "anneals by molecular dynamics, and relaxations with a learned potential, and not DFT, 4 runs (92 to 128 atoms): 100 to 146 s each on one shared H100.", "r²SCAN+rVV10 start of a relaxation, with the learned potential PET-MAD choosing the steps, 20 runs (92 to 128 atoms): 48 to 135 s each on 16 vCPUs (AMD EPYC, Intel Xeon).", "r²SCAN+rVV10 relaxation of a molecule in the DFT code, with the learned potential PET-MAD choosing the steps, 2 runs (10 to 22 atoms): 45 to 64 s each on 8 vCPUs (AMD EPYC, Intel Xeon).", "r²SCAN+rVV10 single point of a molecule in the DFT code, with a search for lower electronic states, 2 runs (10 to 22 atoms): 36 to 57 s each on 8 vCPUs (AMD EPYC, Intel Xeon).", "search for a layer's weakest molecule with the learned potential PET-MAD and D3(BJ) (119 atoms): 94 s on 16 vCPUs (AMD EPYC).", "rev-vdW-DF2 single point, with a search for lower electronic states, 6 runs (80 to 128 atoms): 49 to 196 s each on 16 vCPUs (AMD EPYC, Intel Xeon).", "optB88-vdW single point, with a search for lower electronic states, 6 runs (80 to 128 atoms): 53 to 160 s each on 16 vCPUs (AMD EPYC, Intel Xeon).", "HSE06-D3(BJ) single point, with a search for lower electronic states, 6 runs (80 to 128 atoms): 332 to 899 s each on 16 vCPUs (AMD EPYC, Intel Xeon).", "ωB97M-V single point, with a search for lower electronic states, 6 runs (80 to 128 atoms): 1,535 to 2,151 s each on 16 vCPUs (AMD EPYC).", "rev-vdW-DF2 single point of a molecule in the DFT code, with a search for lower electronic states, 2 runs (10 to 22 atoms): 16 to 46 s each on 8 vCPUs (AMD EPYC).", "optB88-vdW single point of a molecule in the DFT code, with a search for lower electronic states, 2 runs (10 to 22 atoms): 15 to 47 s each on 8 vCPUs (AMD EPYC).", "HSE06-D3(BJ) single point of a molecule in the DFT code, with a search for lower electronic states (22 atoms): 19 s on 16 vCPUs (AMD EPYC).", "ωB97M-V single point of a molecule in the DFT code, with a search for lower electronic states (22 atoms): 87 s on 16 vCPUs (AMD EPYC).", "HSE06-D3(BJ) single point of a molecule in the DFT code, with a search for lower electronic states (10 atoms): 52 s on 8 vCPUs (Intel Xeon).", "ωB97M-V single point of a molecule in the DFT code, with a search for lower electronic states (10 atoms): 128 s on 8 vCPUs (Intel Xeon)."]}